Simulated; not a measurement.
{"formula": "Sc4Co2PtZn", "space_group": "R-3m", "property": "plasma frequency and Fermi velocity", "method": {"name": "r²SCAN", "program": "The DFT code and BoltzTraP2 26.3.1", "known_error": "In our tests on 28 metals, its plasma frequencies missed the measured ones by 13% in the median and were mostly too high, most of all in the magnets Fe and FeSn, at 1.7 and 2.6 times the measured."}, "notes": ["BoltzTraP2 interpolated the bands from 1690 irreducible k-points. The sums over the Fermi surface are at 300 K, without spin–orbit coupling, averaged over magnetic domains. The plasma frequency is Drude's, unscreened. All electrons are taken to have one mean free path λ, which isn't calculated. Correlations that make electrons heavier are left out.", "These are the figures of the magnetic order that is given, and can change much with that order.", "The remaining notes are on the crystal's structure and ground state.", "r²SCAN puts the magnetic metals Cr, Fe and Co too low in energy beside many of their compounds, so one that has been made can seem unstable, most of all where that element is among its competing phases.", "r²SCAN can give a metal moments that are too large, or that the real one lacks, and can choose the wrong order."], "values": {"plasma_frequency_eV": 2.61, "rms_fermi_velocity_1e5_m_per_s": 2.97, "resistivity_times_mean_free_path_1e-16_ohm_m2": 22.9, "lowest_plasma_frequency_eV": 2.1, "highest_plasma_frequency_eV": 2.83, "resistivity_times_mean_free_path_along_best_axis_1e-16_ohm_m2": 19.3, "resistivity_times_mean_free_path_along_worst_axis_1e-16_ohm_m2": 36.0}, "structure": {"cell": {"a": 4.567, "c": 22.469}, "sites": [["Sc", "6c", 0, 0, 0.1241], ["Sc", "6c", 0, 0, 0.3745], ["Co", "6c", 0, 0, 0.2494], ["Pt", "3a", 0, 0, 0], ["Zn", "3b", 0, 0, 0.5]], "relaxed_in": "r²SCAN", "starting_structure": "a calculated one from the Alexandria database"}, "ground_state": {"method": "r²SCAN", "program": "dft", "energy_above_hull_meV_per_atom": 21, "magnetic_order": "antiferromagnetic"}, "notes_on_the_results": {"notes": ["The plasma frequency is 2.83 eV in the ab plane and 2.10 along c, with a root mean square of 2.61. On their own k-mesh, these sums have 0.50 states per eV and atom at the Fermi level.", "The resistivity times λ is 19.3 × 10⁻¹⁶ Ω m² in the ab plane and 36.0 along c, with a harmonic mean of 22.9."]}, "run_times": {"this_property": ["r²SCAN single point with band energies, 11 runs (16 atoms, 432 k-points, spin-polarised): from 48 s (bands at 80 k-points) to 2.2 min (bands at 422 k-points) on 16 vCPUs, summing to 15 min.", "BoltzTraP2, band interpolation and Boltzmann transport, 4 runs (16 atoms, 14 bands): from 3 s (80 irreducible k-points) to 19 s (1,690 irreducible k-points) on 4 vCPUs (AMD EPYC), summing to 32 s.", "Together these used 4.1 vCPU-hours."]}}